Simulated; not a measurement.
{"fragment": "CH2CH2OH", "formula": "C2H5O", "face": "Co(0001)", "about": "Part of a network of reactions for the thermal atomic layer deposition of Co on itself. The slab was cut from the crystal at rev-vdW-DF2's lattice (a = 2.478, c = 4.003 Å), and is 6.0 Å thick, with its lowest 50% of atoms held. It's a magnet in rev-vdW-DF2, with up to 1.7 μB on an atom, and the learned potentials that proposed its structures take no spin. In rev-vdW-DF2's tests of this slab with Cl, CO and an adatom, a finer k-mesh than the energies' moved an energy of adsorption by up to 0.02 eV (1.2%), a wider cell (where the site was the same) by 0.01 eV (0.7%), and more held layers by 0.02 eV (0.9%), where the percentages are of those energies' mean size. r²SCAN+rVV10 makes the clean slab a stronger magnet than rev-vdW-DF2 does (1.80 μB an atom against 1.67), and can stand apart on it: counted from CH₄ and H₂, it puts a C atom 0.67 eV higher, against at most 0.13 on the pure metals without spin.", "method": "Plane-wave PAW DFT. rev-vdW-DF2 made the structures and vibrations, from starts that learned potentials proposed, and r²SCAN+rVV10, optB88-vdW and RPBE are single points on those structures. optB88-vdW is close kin to rev-vdW-DF2, so their agreement shows little, and RPBE has no dispersion, so it binds large fragments too weakly. A star marks what is adsorbed. Each fragment is alone in its cell on a clean face, where a film that grows is crowded and rough. Energies are electronic, with no zero-point energy unless they say so. The slab is Co64, with its lowest 32 atoms held, in a cell of 0.85 nm² by 22.5 Å, with a dipole correction. Its k-mesh is 2×2 shifted for structures and 3×3 shifted for energies, which are extrapolated from a Gaussian smearing of 0.2 eV. Each energy had a search for lower electronic states. rev-vdW-DF2's also tested for a magnet, and the other methods have spin only where it found one. Free molecules and solids were relaxed in rev-vdW-DF2 too, in cells and meshes of their own, and each method has one cutoff for them and the slab. Atoms count as bonded within 1.22 times the sum of their covalent radii plus 0.1 Å, and hollows of different stacking aren't told apart. Wavenumbers are with the slab held still, so by the reduced mass the stretch of a bond to one of its atoms is too low, by up to about half where that atom is much the lighter.", "search": "The learned potential PET-MAD relaxed 112 starts, which were made by docking it at random sites. It then tried 64 changes to the lowest. Another learned potential relaxed 144 more starts. DFT relaxed 5 of the proposed structures.", "known_errors": ["Against 9 binding energies of H, O and small molecules on Ru, Rh and Ir, derived from measurements, the mean absolute error was 0.33 eV (29% of the mean size) in rev-vdW-DF2, 0.49 (43%) in r²SCAN+rVV10, 0.33 (29%) in optB88-vdW and 0.29 (25%) in RPBE. In rev-vdW-DF2, all of them were too strong. RPBE's error is mostly that of NH₃ and two alkanes, which it binds too weakly or not at all. In rev-vdW-DF2, 7 differences between them of over 0.2 eV (0.61 on average) were 25% off, and 100% had the right sign. So rev-vdW-DF2 missed our pass mark (0.2 eV and 25%, with differences under 50% off and 85% right in sign). Trends between faces are barely tested. No measured case had a halogen, a precursor or a large ligand, or was on Mo or a compound.", "A random 75 early fragments were searched again, about three times as hard and from another seed. In rev-vdW-DF2 that found a state over 0.1 eV lower (3% of a mean formation energy) in 6 of them, by at most 0.8 eV. The larger ones among them had had about 50 to 65 starts on PET-MAD, where later ones have 112."], "first_starts_that_became_something_else_on_PET-MAD": {"CH2CHOH* + H*": 13, "C2H4* + OH*": 4, "CH2COH* + 2 H*": 2}, "formation_energy_eV": {"reaction": "2 CH4(g) + H2O(g) → CH2CH2OH* + 2.5 H2(g)", "rev-vdW-DF2": 1.68, "r²SCAN+rVV10": 1.73, "optB88-vdW": 1.68, "RPBE": 2.95, "range": "1.27 eV, 63% of their mean size (0.05 eV without RPBE)", "signs": "agree"}, "in_rev-vdW-DF2": {"bonded": "C to 2 Co; O to 1 Co", "bonds_to_the_slab_Å": {"C1–Co(s)": [2.1, 2.19], "O7–Co(s)": [2.15]}, "own_bonds_Å": {"C1–H2": 1.14, "C1–H3": 1.11, "C1–C4": 1.52, "C4–H5": 1.1, "C4–H6": 1.1, "C4–O7": 1.46, "O7–H8": 0.98}, "bader_charge_e": -0.33, "bader_charges_e": {"C1": -0.32, "H2": -0.02, "H3": 0.02, "C4": 0.46, "H5": 0.01, "H6": 0.04, "O7": -1.06, "H8": 0.55}, "work_function_eV": {"clean": 5.21, "with_it": 4.24}, "d_band_centre_of_the_bonded_atoms_when_clean_eV": -1.39, "moment_of_the_cell_μB": {"clean": 106.89, "with_it": 106.28}, "largest_move_of_a_slab_atom_Å": 0.09, "wavenumbers_cm-1": "85 99 144 203 223 325 446 456 603 866 908 972 1065 1111 1215 1298 1313 1351 1434 2512 2890 2910 2992 3565", "poses_and_their_eV_above_it_on_the_structures_mesh": [["C to 2 Co; O to 1 Co", 0.0], ["C to 1 Co; O to 1 Co", 0.11]], "structure_Å": "C1 0.00 0.00 1.81; H2 -1.14 -0.06 1.89; H3 0.31 -0.96 2.26; C4 0.42 1.14 2.73; H5 -0.01 1.03 3.74; H6 1.52 1.18 2.83; O7 0.02 2.43 2.22; H8 -0.92 2.58 2.43; Co(s) -1.29 0.26 0.05; Co(s) 1.16 0.24 0.08; Co(s) -0.04 2.47 0.07"}, "run_times": ["a search for a fragment's poses with the learned potential PET-MAD (72 atoms): 493 s on 16 vCPUs (AMD EPYC).", "relaxations with a learned potential, and not DFT (72 atoms): 20 s on one shared H100.", "rev-vdW-DF2 relaxation of a slab, 6 runs (64 to 72 atoms): 82 to 893 s each on 16 vCPUs (AMD EPYC, Intel Xeon).", "rev-vdW-DF2 single point on a slab, with a search for lower electronic states, 3 runs (64 to 72 atoms): 138 to 294 s each on 16 vCPUs (AMD EPYC, Intel Xeon).", "r²SCAN+rVV10 single point on a slab, with a search for lower electronic states, 2 runs (64 to 72 atoms): 241 to 269 s each on 16 vCPUs (AMD EPYC).", "optB88-vdW single point on a slab, with a search for lower electronic states, 2 runs (64 to 72 atoms): 227 to 277 s each on 16 vCPUs (AMD EPYC, Intel Xeon).", "RPBE single point on a slab, with a search for lower electronic states, 2 runs (64 to 72 atoms): 124 to 275 s each on 16 vCPUs (AMD EPYC, Intel Xeon).", "rev-vdW-DF2 force constants of an adsorbate by finite differences in the DFT code, 2 runs (72 atoms): 515 to 838 s each on 16 vCPUs (AMD EPYC, Intel Xeon)."]}